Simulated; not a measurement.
{"title": "First ligand exchange, on GaN(10-10), with one NH₂ on each top Ga and one H on each top N: WF₆ binds at N–H and loses F as HF", "sort": "first ligand exchange", "process": "Steps of this sort occur in a precursor's half-cycle of atomic layer deposition. These molecules and this surface are one of many combinations that were calculated for comparison, and need not be a working process.", "equation": "N–H* + WF₆ → N–WF₅* + HF", "notation": "A star marks what is bound to the surface.", "surface": "GaN(10-10), with one NH₂ on each top Ga and one H on each top N", "molecules": ["WF₆, tungsten hexafluoride", "HF, hydrogen fluoride"], "series": [{"series": "on several surfaces: WF₆ binds at X–H and loses F as HF", "what_changes": "the surface", "here": "GaN(10-10), with one NH₂ on each top Ga and one H on each top N"}], "method": {"slab": "The slab was cut from the bulk crystal, with 4 bilayers and the same ending on its back. That and the lowest 2 bilayers are held. The best arrangements from annealing with the learned potential PET-MAD-S were at most 0.01 eV lower in DFT. The cell has r²SCAN+rVV10's own lattice constants. For this record DFT relaxed all but the 72 held atoms of the slab's 144 (Ga₄₈N₆₀H₃₆), in a periodic cell of 10.85 by 10.35 Å at 118° (0.99 nm²) that is 30 Å high. Any DFT that went into making the slab beforehand, as for its lattice constants, was done in our DFT code, another plane-wave PAW code.", "dft": "Plane-wave PAW DFT in VASP 6.6.1, with a cutoff of 500 eV, the Γ point alone, Gaussian smearing of 0.01 eV and a dipole correction. Each gas is one molecule in a box, at the same cutoff. The PAW datasets are VASP's F_GW_new, Ga_d, H_GW, N_GW_new and W_sv_GW, whose projectors are applied in real space on slabs. Structures were converged on r²SCAN+rVV10's own forces, to 0.03 eV/Å unless a doubt says otherwise, by our optimiser, in which a learned potential only chooses the next point. Each energy is then a single point from a fresh start, with its total moment held at a whole number. Where a closed shell on a slab had orbitals that polarise easily, or a narrow gap, a start with opposed moments was tried too, and a triplet if that won, if the gap was narrow or, in r²SCAN+rVV10, if one atom had filled and empty levels close together. A molecule with a small gap was tried at other total moments. Other methods began from r²SCAN+rVV10's moments, and on a slab kept an open shell's total. The lowest state is given, and that search can miss a lower one. The values in HSE06-D3(BJ), rev-vdW-DF2 and RPBE are such single points on r²SCAN+rVV10's structures, and not those methods' own minima or saddles. RPBE has no dispersion term, so can put a state that dispersion binds, as it does a large adsorbed molecule, far too high. Short launches in RPBE start each run, seed its spins, and print the charges of r²SCAN+rVV10's orbitals, which they then hold still. Their energies and forces, of which VASP can warn, aren't used.", "search": "Paths were searched with the potential PET-MAD (PET-MAD-S 1.6, learned from r²SCAN without spin), with D3(BJ) added. From 30 choices of reacting atoms it relaxed 222 poses with the bonds half made, tried to climb from 32 of them to saddles, and drove the bonds from 20 other starts, and found 27 paths, repeats included. The choices were of these sorts: at an NH₂ bonded to one Ga, with that group's own hydrogen; at an NH₂ bonded to one Ga, with the proton brought to an NH₂ bonded to one Ga; at an NH bonded to three Ga, with that group's own hydrogen; at an NH bonded to three Ga, with the proton brought to an NH₂ bonded to one Ga; at an NH₂ bonded to one Ga, with the proton of a neighbour, an NH bonded to three Ga; at an NH₂ bonded to one Ga, with the proton of a neighbour, an NH₂ bonded to one Ga; at an NH bonded to three Ga, with the proton of a neighbour, an NH₂ bonded to one Ga; at an NH bonded to three Ga, with that group's own hydrogen, from a start that also touches an NH₂ bonded to one Ga; and 3 more. A second learned potential made 186 further searches for saddles and relaxed 200 poses of the adsorbed gas. The path that is given began as the second potential's proposal. 9 of the lowest paths were then tried in DFT. The record gives one that runs downhill from the gas if there is one, and otherwise the lowest, preferring those without side reactions. Each saddle has a negative curvature in DFT, and was followed down on both sides. A lower path, or another reaction altogether, may exist. Any barrier between the gas and the path's start wasn't searched for in DFT.", "zero_point_terms": "They are harmonic, from the vibrations of 11 atoms at and around the reacting bonds, with all the others held. Each is for r²SCAN+rVV10's own states, and needn't suit a method whose value is between others. DFT's are from central differences of 0.03 Å, which soften the turning of an X–H, so that a free H₂'s or HF's reads up to about 200i cm⁻¹. "}, "known_errors": ["This sort of step missed our check against measurements. Against 4 measured apparent activation energies, of silanes with silica's OH and of water with Al–CH₃, with zero-point terms added, r²SCAN+rVV10 was off by 0.27 eV on average (31% of their mean size), and too low in 2. On the same structures the error was 0.26 eV (30%) in HSE06-D3(BJ), 0.28 eV (33%) in rev-vdW-DF2, 0.48 eV (56%) in RPBE. Of 5 differences over 0.3 eV between those cases, r²SCAN+rVV10 had the right sign in 3, and was off by 0.45 eV (55%) on average. One reference was measured in supercritical CO₂, and one is our slope through two measured rates. No barrier of a metal precursor, or on a nitride, was checked. As a rough test of energies, one molecule's ligand exchanges in r²SCAN+rVV10 released this share of a whole cycle's measured heat, which includes the film's condensation: 72% for Al₂O₃. These checks, and any counts of repeated searches, are from calculations in our DFT code, another code. On our DFT code's structures for 81 cases, VASP's barriers and energies differed from that code's by a mean 0.016 eV in r²SCAN+rVV10 (1.4% of their mean size), by 0.009 eV or less in HSE06-D3(BJ) and RPBE (under 1%), and by 0.031 eV in rev-vdW-DF2 (3%). In the 38 quickest of 64 cases that were repeated whole, r²SCAN+rVV10's values differed by a median 0.013 eV (1%). But three of those searches ended with another path or site, and had values up to fourfold, or 1.5 eV, apart.", "In 97 random steps of this kind, searched with one potential, a second search with twice the tries found a path more than 0.1 eV lower, or one with no barrier, in 16, where barriers averaged 0.9 eV. Three slower ones hadn't ended, and neither search can find a mechanism that wasn't among its routes.", "In our DFT code, a finer k-mesh moved barriers and reaction energies by under 0.01 eV on average (under 1%), and by 0.17 eV at most.", "Energies are electronic ones, extrapolated to no smearing, with no zero-point, thermal or entropy terms and no spin–orbit coupling. They hold for this slab and coverage, and the slab's size wasn't varied for this case."], "doubts": ["Some of these results are doubtful; see the notes after them."], "reacting_bonds": {"site_and_mechanism": "at an NH₂ bonded to one Ga, with that group's own hydrogen", "bonds_to_form": ["W145–N109"], "bonds_to_break": ["N109–H110", "W145–F146"], "pairs_that_the_search_drew_together": ["H110–F146"]}, "outcome": "One saddle was found on the path.", "values": [{"quantity": "barrier", "definition": "The energy of the saddle less that of the path's start.", "eV": {"r²SCAN+rVV10": 0.97, "HSE06-D3(BJ)": 0.92, "rev-vdW-DF2": 0.86, "RPBE": 0.78}, "agreement": "The slab's 3 methods with dispersion span 0.11 eV, or 11% of r²SCAN+rVV10's value.", "zero_point_term_to_add_eV": {"r²SCAN+rVV10": -0.14}}, {"quantity": "saddle's energy from the gas", "definition": "The energy of the saddle less that of the reactants apart. It's negative where the saddle lies below the gas's level.", "eV": {"r²SCAN+rVV10": -0.64, "HSE06-D3(BJ)": -0.69, "rev-vdW-DF2": -0.41, "RPBE": 0.72}, "agreement": "The slab's 3 methods with dispersion agree on the sign, and span 0.28 eV, or 44% of r²SCAN+rVV10's value. RPBE, without dispersion, has the opposite sign to r²SCAN+rVV10.", "zero_point_term_to_add_eV": {"r²SCAN+rVV10": -0.07}}, {"quantity": "reverse barrier", "definition": "The energy of the saddle less that of the path's end.", "eV": {"r²SCAN+rVV10": 1.1, "HSE06-D3(BJ)": 1.28, "rev-vdW-DF2": 1.06, "RPBE": 1.07}, "agreement": "The slab's 3 methods with dispersion span 0.22 eV, or 20% of r²SCAN+rVV10's value.", "zero_point_term_to_add_eV": {"r²SCAN+rVV10": -0.08}}, {"quantity": "adsorption energy", "definition": "The energy of the path's start less that of the reactants apart. It's negative where the gas binds. The value includes a change of the surface's own, in which N109–H111 parted. Only places near the reacting sites were searched.", "eV": {"r²SCAN+rVV10": -1.61, "HSE06-D3(BJ)": -1.61, "rev-vdW-DF2": -1.27, "RPBE": -0.06}, "agreement": "The slab's 3 methods with dispersion agree on the sign, and span 0.34 eV, or 21% of r²SCAN+rVV10's value. RPBE, without dispersion, has the same sign as r²SCAN+rVV10.", "zero_point_term_to_add_eV": {"r²SCAN+rVV10": 0.06}}, {"quantity": "reaction energy", "definition": "The energy of the products apart less that of the reactants apart. It's negative where the step releases energy. The surface after was relaxed from this path's end, and may not be in its lowest form.", "eV": {"r²SCAN+rVV10": -1.12, "HSE06-D3(BJ)": -1.52, "rev-vdW-DF2": -0.97, "RPBE": -0.27}, "agreement": "The slab's 3 methods with dispersion agree on the sign, and span 0.55 eV, or 49% of r²SCAN+rVV10's value. RPBE, without dispersion, has the same sign as r²SCAN+rVV10.", "zero_point_term_to_add_eV": {"r²SCAN+rVV10": -0.07}}, {"quantity": "reaction energy before anything leaves", "definition": "The energy of the path's end less that of the reactants apart.", "eV": {"r²SCAN+rVV10": -1.74, "HSE06-D3(BJ)": -1.98, "rev-vdW-DF2": -1.47, "RPBE": -0.36}, "agreement": "The slab's 3 methods with dispersion agree on the sign, and span 0.51 eV, or 29% of r²SCAN+rVV10's value. RPBE, without dispersion, has the same sign as r²SCAN+rVV10.", "zero_point_term_to_add_eV": {"r²SCAN+rVV10": 0.0}}, {"quantity": "desorption energy of what leaves", "definition": "The energy of the products apart less that of the path's end. It includes the surface's relaxation afterwards, and no barrier to it was searched for.", "eV": {"r²SCAN+rVV10": 0.62, "HSE06-D3(BJ)": 0.46, "rev-vdW-DF2": 0.5, "RPBE": 0.09}, "agreement": "The slab's 3 methods with dispersion agree on the sign, and span 0.16 eV, or 26% of r²SCAN+rVV10's value. RPBE, without dispersion, has the same sign as r²SCAN+rVV10.", "zero_point_term_to_add_eV": {"r²SCAN+rVV10": -0.07}}], "rate_constants": {"about": "log₁₀ of rates in s⁻¹ over one saddle at one site, by harmonic transition-state theory. Each takes its method's energies, and r²SCAN+rVV10's quantum vibrations of the atoms that the zero-point terms cover, with those under 50 cm⁻¹ raised to that. The spread is that of the methods with dispersion. It isn't the whole error, since tunnelling, other paths, anharmonic motion and the other atoms' entropy are left out. None is given where a barrier is too low for the theory, or from a molecule that the method binds by under 3kT. They haven't been checked against measurements, and aren't rates of growth or etching.", "tables": [{"of": "From the gas over the saddle. It's for a free site and an ideal gas at 1 Torr, and holds while adsorbed molecules mostly desorb again. None is given where they would mostly fill the site. ", "rates": [{"celsius": 400, "log10_per_second": {"r²SCAN+rVV10": null, "HSE06-D3(BJ)": null, "rev-vdW-DF2": 3.9, "RPBE": -4.6}}]}, {"of": "From the path's start over the saddle. The molecule can desorb instead, so this doesn't rank gases by how readily they react.", "rates": [{"celsius": 100, "log10_per_second": {"r²SCAN+rVV10": 1.6, "HSE06-D3(BJ)": 2.3, "rev-vdW-DF2": 3.1, "RPBE": null}, "spread_in_decades": 1.5}, {"celsius": 200, "log10_per_second": {"r²SCAN+rVV10": 4.0, "HSE06-D3(BJ)": 4.6, "rev-vdW-DF2": 5.2, "RPBE": null}, "spread_in_decades": 1.2}, {"celsius": 300, "log10_per_second": {"r²SCAN+rVV10": 5.6, "HSE06-D3(BJ)": 6.1, "rev-vdW-DF2": 6.6, "RPBE": null}, "spread_in_decades": 1.0}, {"celsius": 400, "log10_per_second": {"r²SCAN+rVV10": 6.8, "HSE06-D3(BJ)": 7.1, "rev-vdW-DF2": 7.6, "RPBE": null}, "spread_in_decades": 0.8}]}, {"of": "Backwards from the path's end over the saddle. The molecule can desorb instead, so this doesn't rank gases by how readily they react.", "rates": [{"celsius": 100, "log10_per_second": {"r²SCAN+rVV10": -1.8, "HSE06-D3(BJ)": -4.2, "rev-vdW-DF2": -1.2, "RPBE": null}, "spread_in_decades": 3.0}, {"celsius": 200, "log10_per_second": {"r²SCAN+rVV10": 1.1, "HSE06-D3(BJ)": -0.8, "rev-vdW-DF2": 1.6, "RPBE": null}, "spread_in_decades": 2.4}, {"celsius": 300, "log10_per_second": {"r²SCAN+rVV10": 3.0, "HSE06-D3(BJ)": 1.4, "rev-vdW-DF2": 3.4, "RPBE": null}, "spread_in_decades": 2.0}, {"celsius": 400, "log10_per_second": {"r²SCAN+rVV10": 4.4, "HSE06-D3(BJ)": 3.0, "rev-vdW-DF2": 4.7, "RPBE": null}, "spread_in_decades": 1.7}]}]}, "notes": ["HSE06-D3(BJ)'s exact exchange is on VASP's coarser grid (PRECFOCK = Fast). "], "states": {"about": "All of these are r²SCAN+rVV10's, unless a key names another method. An atom's number is its place in the cell, and a bonded neighbour is any atom within about 1.3 times the sum of the covalent radii, which at a saddle can be a mere contact. Energies count from the surface before the step, with any arriving gas far away. An imaginary wavenumber is from DFT's curvature along a direction that the optimiser's model gave, so its size is roughly a lower limit. Stiff vibrations are the harmonic ones above 1300 cm⁻¹, of the atoms around the reacting bonds alone. A slab's gap and edges are those of the whole thin slab at its k-points, surface states and underside included, so they aren't the material's own. Where a molecule has no bound empty level, its LUMO is a state of its box. The dipole is the whole cell's, and is positive where its positive end is on top. Bader's charges are from VASP's smooth valence density, in basins that critic2 found, and in tests lay up to 0.23 e from those of our DFT code (about 6% of Si's, and 10% of H's). ", "in_order": [{"state": "the surface before the step", "is": "a minimum", "lengths_Å": {"N109–H110": 1.02}, "stiff_vibrations_per_cm": [1573, 3402, 3514], "bonded_neighbours_Å": {"N109": "H110 1.02, H111 1.02, Ga89 1.89", "H110": "N109 1.02"}, "bader_charges_e": {"N109": -1.42, "H110": 0.41}, "gap_eV": {"r²SCAN+rVV10": 2.56, "HSE06-D3(BJ)": 3.57}, "band_edges_from_the_vacuum_eV": {"r²SCAN+rVV10": {"highest_filled": -5.08, "lowest_empty": -2.52}, "HSE06-D3(BJ)": {"highest_filled": -5.72, "lowest_empty": -2.15}}, "dipole_e_Å": 0.31}, {"state": "the arriving gas", "is": "a molecule of WF₆", "lengths_Å": {"W145–F146": 1.84}, "bonded_neighbours_Å": {"W145": "F146 1.84, F147 1.84, F150 1.84, F149 1.84, F148 1.84, F151 1.84", "F146": "W145 1.84"}, "bader_charges_e": {"W145": 3.44, "F146": -0.57}, "homo_lumo_gap_eV": {"r²SCAN+rVV10": 5.91, "HSE06-D3(BJ)": 7.31}}, {"state": "the path's start", "is": "a minimum", "energy_eV": -1.61, "lengths_Å": {"W145–N109": 1.94, "N109–H110": 1.02, "W145–F146": 1.89, "H110–F146": 2.13}, "stiff_vibrations_per_cm": [3203, 3460], "bonded_neighbours_Å": {"N109": "H110 1.02, Ga89 1.91, W145 1.94", "H110": "N109 1.02", "W145": "F150 1.87, F146 1.89, F147 1.89, F151 1.89, F148 1.99, F149 2.03, N109 1.94", "F146": "W145 1.89"}, "bader_charges_e": {"N109": -1.35, "H110": 0.45, "W145": 3.26, "F146": -0.61, "sum over the atoms from the gas": -0.65}, "gap_eV": {"r²SCAN+rVV10": 2.57, "HSE06-D3(BJ)": 3.59}, "dipole_e_Å": -0.68, "other_bonds_since_the_reactants": "N103–H111 formed, and N109–H111 parted"}, {"state": "the saddle", "is": "a saddle", "energy_eV": -0.64, "lengths_Å": {"W145–N109": 1.84, "N109–H110": 1.25, "W145–F146": 2.35, "H110–F146": 1.18}, "angles_deg": {"H110–N109–W145": 84, "F146–W145–N109": 66}, "imaginary_wavenumber_per_cm": 750, "stiff_vibrations_per_cm": [1697, 3202], "bonded_neighbours_Å": {"N109": "H110 1.25, W145 1.84, Ga89 1.88", "H110": "F146 1.18, N109 1.25, W145 2.12", "W145": "N109 1.84, F150 1.84, F151 1.86, F147 1.90, F148 1.97, F149 2.01, F146 2.35, H110 2.12", "F146": "H110 1.18, W145 2.35"}, "bader_charges_e": {"N109": -1.36, "H110": 0.6, "W145": 3.18, "F146": -0.73}, "gap_eV": {"r²SCAN+rVV10": 2.59, "HSE06-D3(BJ)": 3.61}, "dipole_e_Å": -0.77, "other_bonds_since_the_reactants": "N103–H111 formed, and N109–H111 parted"}, {"state": "the path's end", "is": "a minimum", "energy_eV": -1.74, "lengths_Å": {"W145–N109": 1.79, "N109–H110": 1.67, "W145–F146": 3.57, "H110–F146": 0.97}, "stiff_vibrations_per_cm": [2988, 3264], "bonded_neighbours_Å": {"N109": "W145 1.79, Ga89 1.90", "H110": "F146 0.97", "W145": "N109 1.79, F150 1.85, F151 1.87, F147 1.92, F148 1.93, F149 1.97", "F146": "H110 0.97"}, "bader_charges_e": {"N109": -1.32, "H110": 0.73, "W145": 3.13, "F146": -0.8}, "gap_eV": {"r²SCAN+rVV10": 2.37, "HSE06-D3(BJ)": 3.43}, "dipole_e_Å": -0.7, "other_bonds_since_the_reactants": "N103–H111 formed, and N109–H111 parted"}, {"state": "the surface after the step", "is": "a minimum", "lengths_Å": {"W145–N109": 1.77}, "stiff_vibrations_per_cm": [3205], "bonded_neighbours_Å": {"N109": "W145 1.77, Ga89 1.87", "W145": "N109 1.77, F150 1.86, F151 1.88, F147 1.93, F148 1.94, F149 1.99"}, "bader_charges_e": {"N109": -1.27, "W145": 3.11}, "gap_eV": {"r²SCAN+rVV10": 2.59, "HSE06-D3(BJ)": 3.6}, "band_edges_from_the_vacuum_eV": {"r²SCAN+rVV10": {"highest_filled": -7.06, "lowest_empty": -4.47}, "HSE06-D3(BJ)": {"highest_filled": -7.77, "lowest_empty": -4.17}}, "dipole_e_Å": -0.77, "other_bonds_since_the_reactants": "N103–H111 formed, and N109–H111 parted"}, {"state": "the leaving gas", "is": "a molecule of HF", "lengths_Å": {"H110–F146": 0.92}, "stiff_vibrations_per_cm": [4051], "bonded_neighbours_Å": {"H110": "F146 0.92", "F146": "H110 0.92"}, "bader_charges_e": {"H110": 0.77, "F146": -0.77}, "homo_lumo_gap_eV": {"r²SCAN+rVV10": 9.72, "HSE06-D3(BJ)": 10.72}}]}, "structures": {"about": "Positions in Å of the reacting groups and the atoms that hold them, with the vacuum along +z. The slab is periodic in its plane, so two bonded atoms may be printed a cell apart. The minima and saddles are r²SCAN+rVV10's.", "the path's start": "Ga89 8.22 1.50 17.65; N109 8.22 1.31 19.55; H110 7.91 2.19 19.97; W145 8.76 0.13 21.00; F146 8.03 1.55 22.00; F147 9.46 -1.49 21.68; F148 10.29 -0.16 19.76; F149 8.09 -1.20 19.62; F150 10.23 0.88 21.89; F151 7.16 -0.57 21.72", "the saddle": "Ga89 8.22 1.49 17.61; N109 8.34 1.08 19.44; H110 7.91 1.89 20.29; W145 8.76 0.05 20.91; F146 7.71 2.08 21.43; F147 9.41 -1.50 21.80; F148 10.42 -0.34 19.93; F149 8.07 -1.45 19.77; F150 9.88 1.03 22.00; F151 7.17 -0.30 21.81", "the path's end": "Ga89 8.23 1.50 17.61; N109 8.37 0.99 19.44; H110 7.03 1.80 19.99; W145 8.82 -0.03 20.84; F146 6.15 2.21 20.08; F147 9.43 -1.42 22.02; F148 10.53 -0.42 20.03; F149 8.05 -1.60 19.94; F150 9.59 1.26 21.92; F151 7.22 0.08 21.79"}, "notes_on_the_results": {"doubts": ["By the path's start, N109–H111 parted too. The equation doesn't show that, and the energies include it."]}, "run_times": ["search for the step's paths with the learned potential PET-MAD and D3(BJ) (151 atoms): 9,811 s on 16 vCPUs (AMD EPYC).", "first guesses at the step's saddles with the learned potential PET-MAD and D3(BJ) (151 atoms): 869 s on 16 vCPUs (AMD EPYC).", "searches for saddles and their ends with a learned potential, and not DFT, 3 runs (151 atoms): 14 to 362 s each on one shared H100.", "turning groups about their bonds, with no energies: 3 s on 4 vCPUs (Intel Xeon).", "relaxations with a learned potential, and not DFT, 2 runs (149 to 151 atoms): 55 to 68 s each on one shared H100.", "checks of the proposed structures with the learned potential PET-MAD and D3(BJ), 2 runs (151 atoms): 41 to 453 s each on 8 vCPUs (AMD EPYC).", "r²SCAN+rVV10 relaxation in VASP, with the learned potential PET-MAD choosing the steps, 10 runs (144 to 151 atoms): 518 to 1,532 s each on 32 vCPUs (AMD EPYC, Intel Xeon).", "r²SCAN+rVV10 single point in VASP, after a rough start in RPBE, 13 runs (144 to 151 atoms): 359 to 1,837 s each on 32 vCPUs (AMD EPYC, Intel Xeon).", "r²SCAN+rVV10 relaxation of a molecule in VASP, with the learned potential PET-MAD choosing the steps, 2 runs (2 to 7 atoms): 69 to 1,359 s each on 8 vCPUs (AMD EPYC).", "r²SCAN+rVV10 single point of a molecule in VASP, after a rough start in RPBE, 2 runs (2 to 7 atoms): 97 to 162 s each on 8 vCPUs (AMD EPYC).", "r²SCAN+rVV10 search for saddles and their ends in VASP, with the learned potential PET-MAD choosing the steps (151 atoms): 37,716 s on 32 vCPUs (AMD EPYC).", "search for the lowest product with the learned potential PET-MAD and D3(BJ) (151 atoms): 421 s on 16 vCPUs (Intel Xeon).", "rev-vdW-DF2 single point of a molecule in VASP, after a rough start in RPBE, 2 runs (2 to 7 atoms): 47 to 128 s each on 8 vCPUs (AMD EPYC).", "RPBE single point of a molecule in VASP, after a rough start in RPBE, 2 runs (2 to 7 atoms): 26 to 72 s each on 8 vCPUs (AMD EPYC).", "HSE06-D3(BJ) single point of a molecule in VASP, after a rough start in RPBE, 2 runs (2 to 7 atoms): 39 to 55 s each on 8 vCPUs (AMD EPYC).", "rev-vdW-DF2 single point in VASP, after a rough start in RPBE, 5 runs (144 to 151 atoms): 540 to 1,931 s each on 16 vCPUs (AMD EPYC, Intel Xeon).", "RPBE single point in VASP, after a rough start in RPBE, 5 runs (144 to 151 atoms): 325 to 1,034 s each on 16 vCPUs (AMD EPYC, Intel Xeon).", "HSE06-D3(BJ) single point in VASP, after a rough start in RPBE, 5 runs (144 to 151 atoms): 852 to 8,125 s each on 32 vCPUs (AMD EPYC, Intel Xeon).", "r²SCAN+rVV10 force constants by finite differences in VASP, 5 runs (144 to 151 atoms): 4,815 to 9,938 s each on 32 vCPUs (AMD EPYC, Intel Xeon).", "r²SCAN+rVV10 force constants by finite differences in VASP, 2 runs (2 to 7 atoms): 287 to 1,571 s each on 8 vCPUs (AMD EPYC)."]}